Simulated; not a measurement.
{"formula": "Ca3Mn2O6", "space_group": "I4/mmm", "property": "surface energy and band edges", "of": {"face": "(1 0 1)", "termination": "MnO, with O at 0.41 Å beneath it as cut"}, "method": {"name": "r²SCAN+U (U = 1.7 eV on Mn) on a slab, with HSE06 for the band edges that are marked so", "program": "dft", "known_error": "Magnets with a gap are untested, and on ten faces of other crystals ionisation energies were on average 0.8 eV too low in r²SCAN and 0.4 eV off in HSE06, and up to 1.7 and 1.1 too low. No slab in those tests had a U."}, "notes": ["The slab was started in the crystal's magnetic order, and no other was tried at the face.", "The band edges are the crystal's own, and leave out the face's states in the gap.", "The moments are sizes, for each element's outermost atoms, however deep those lie. Each is within a sphere whose radius is about 0.4 of its atom's shortest bond, so a change in that bond at the face changes the value by that alone.", "The cut breaks 22.0 Ca–O (2.43 to 2.74 Å) and 5.5 Mn–O (1.88 Å) bonds per nm², for the two new faces together.", "The slab is bare and stoichiometric. A learned potential (PET-OMat) chose its cut and starting positions, from which r²SCAN+U relaxed it, with its middle held. A reconstruction may have been missed.", "The remaining notes are on the crystal's structure and ground state.", "In our tests on oxides, the gap in r²SCAN with a U missed measured ones by 0.5 eV on average, and was about as often too wide as too narrow.", "r²SCAN+U can choose the wrong magnetic order, or give one to a crystal that really has none."], "caution": "Some of these results are doubtful; see the notes after them.", "structure": {"cell": {"a": 3.733, "c": 19.165}, "sites": [["Ca", "2a", 0, 0, 0], ["Ca", "4e", 0, 0, 0.1854], ["Mn", "4e", 0, 0, 0.4056], ["O", "4e", 0, 0, 0.3014], ["O", "8g", 0, 0.5, 0.0809]], "relaxed_in": "r²SCAN+U (U = 1.7 eV on Mn)", "starting_structure": "a calculated one from the Alexandria database", "slab": {"atoms": 110, "thickness_A": 18.3, "surface_cell": {"a": 7.47, "b": 9.94, "gamma": 100.8}}}, "values": {"surface_energy_J_per_m2": 0.81, "ionisation_energy_eV": 4.23, "electron_affinity_eV": 2.86, "ionisation_energy_hse06_eV": 4.91, "electron_affinity_hse06_eV": 2.1, "gap_at_face_eV": 1.02, "empty_surface_states_below_conduction_bottom_eV": 0.36, "tensile_surface_stress_averaged_over_directions_N_per_m": 1.5, "outer_atoms_move_out_from_slab_middle_A": {"Mn": -0.09, "O": 0.08}, "moment_within_spheres_of_topmost_atoms_μB": {"Mn": 3.1}, "their_moment_within_spheres_in_the_crystal_μB": {"Mn": 3.06}}, "ground_state": {"method": "r²SCAN+U", "program": "dft", "energy_above_hull_meV_per_atom": 62, "magnetic_order": "antiferromagnetic"}, "notes_on_the_results": {"notes": ["In HSE06 the crystal and the slab may have their open shells in different states, so its band edges are less sure.", "The surface stress isn't converged with thickness: a thinner slab gives 1.7 N/m.", "In the slab's middle, the orbitals that have a U started from the crystal's own filling. Near its faces they went on from a thinner slab's, which had started from that too. The free atoms were slightly shaken. Some or all of the outer Mn ions ended in another filling than the crystal's. The outer ions' other fillings weren't searched, and one may lie lower.", "The remaining notes are on the crystal's structure and ground state.", "Another structure of this formula, one built by analogy in space group R-3c, lies 52 meV per atom below the crystal."]}, "run_times": {"this_property": ["The learned potential PET-OMat, first guess at the structure, which DFT may not use (22 atoms): 15 s on 4 vCPUs (AMD EPYC).", "The learned potential PET-OMat, screening and relaxations of candidate slabs, 4 runs: from 2.4 min (at most 96 atoms, 1 face) to 8.2 min (at most 96 atoms, 9 faces) on 16 vCPUs (AMD EPYC), summing to 16 min.", "r²SCAN+U relaxation in a fixed cell, 15 runs (spin-polarised): from 45 s (22 atoms, 48 k-points, 6 steps) to 11 min (132 atoms, 6 k-points, cell with vacuum, 9 steps) on 16 vCPUs (Intel Xeon), summing to 65 min.", "r²SCAN+U single point, 3 runs (22 atoms, spin-polarised): from 49 s (48 k-points) to 51 s (63 k-points) on 4 vCPUs (Intel Xeon), summing to 2.5 min.", "r²SCAN+U single point, 19 runs (spin-polarised): from 24 s (22 atoms, 120 k-points) to 15 min (132 atoms, 6 k-points, cell with vacuum) on 16 vCPUs (Intel Xeon), summing to 62 min.", "r²SCAN+U single point (132 atoms, 40 k-points, spin-polarised, cell with vacuum): 56 min on 32 vCPUs (Intel Xeon).", "r²SCAN+U single point with band energies, 5 runs (spin-polarised, cell with vacuum): from 5.4 min (66 atoms, 16 k-points, bands at 38 k-points) to 17 min (132 atoms, 12 k-points, bands at 17 k-points) on 16 vCPUs (Intel Xeon), summing to 60 min.", "r²SCAN+U single point with band energies (22 atoms, 36 k-points, bands at 1 k-point, spin-polarised): 24 s on 4 vCPUs (Intel Xeon).", "HSE06 single point with band energies (22 atoms, 36 k-points, bands at 2 k-points, spin-polarised): 68 s on 16 vCPUs (Intel Xeon).", "HSE06 single point (66 atoms, 6 k-points, spin-polarised, cell with vacuum): 1.8 h on 32 vCPUs (Intel Xeon).", "HSE06 single point, 2 runs (44 atoms, 9 k-points, spin-polarised, cell with vacuum): 17 to 50 min each on 16 vCPUs.", "HSE06 single point, unfinished (88 atoms, 6 k-points, spin-polarised, cell with vacuum): 5.0 h on 32 vCPUs (Intel Xeon).", "Together these used 321 vCPU-hours.", "These runs were for 5 cuts of its faces together."]}}